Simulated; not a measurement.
{"formula": "MgAl2O4", "space_group": "Pnma", "property": "point defect", "of": {"defect": "interstitial Al"}, "method": {"name": "HSE06 supercell at one k-point, with the atoms held where r²SCAN left them after a search in PBEsol, and corrected for its size", "program": "VASP 6.6.1, with our DFT code for the band gap and the permittivities, and pydefect 0.10.1 for the correction", "known_error": "This sort of defect wasn't checked systematically, but donors' levels deeper than 0.1 eV were 0.3 eV from measured ones on average, and anion vacancies' 0.5 eV."}, "notes": ["Charges from +3 to +1 were calculated, in a supercell of 112 atoms whose images lie 10.3 Å apart. There, at one mean-value k-point, away from Γ, VASP relaxed nine defect structures with PBEsol, and then, with r²SCAN, the best at each charge that the defect held. A relaxation stops, often at its first step in the second functional, once it is predicted to gain under 4 meV more in the first or 8 meV in the second, and that gain is counted. One that runs out of steps may have up to 50 meV left. The size correction (after Kumagai and Oba) uses a static permittivity of 12 to 20 by axis.", "Each charge's spin was chosen at a k-point that splits degenerate levels, and in PBEsol unless another came close there, so a higher one may be the true one. Only its likeliest places were calculated, so a lower one may have been missed. Only the nearest neighbours are listed, so longer bonds may be left out.", "The remaining notes are on the crystal's structure and ground state.", "The measured crystal that matches it was made under high pressure, and may be only metastable at normal pressure.", "A real form can lie above another if it is made at high pressure or temperature. DFT can also misrank two forms, as r²SCAN puts rutile above anatase, and hcp Co above bcc.", "The gap in r²SCAN is typically 20 to 30% too narrow, by our tests."], "caution": "Some of these results are doubtful; see the notes after them.", "structure": {"cell": {"a": 8.661, "b": 2.784, "c": 9.932}, "sites": [["Mg", "4c", 0.2451, 0.25, 0.1524], ["Al", "4c", 0.0585, 0.25, 0.3834], ["Al", "4c", 0.0868, 0.25, 0.8967], ["O", "4c", 0.0883, 0.25, 0.5706], ["O", "4c", 0.2992, 0.25, 0.8315], ["O", "4c", 0.3799, 0.25, 0.5292], ["O", "4c", 0.4638, 0.25, 0.2838]], "relaxed_in": "r²SCAN", "starting_structure": "a measured one from the Crystallography Open Database"}, "values": {"host_band_gap_eV": 7.13, "stable_charges": [3, 2, 1, 0], "further_charges_may_be_stable": true, "transition_levels": [{"charges": "+3/+2", "above_valence_band_eV": 4.71, "below_conduction_band_eV": 2.42}, {"charges": "+2/+1", "above_valence_band_eV": 5.63, "below_conduction_band_eV": 1.5}, {"charges": "+1/0", "above_valence_band_eV": 7.11, "below_conduction_band_eV": 0.03, "kind": "shallow donor"}]}, "ground_state": {"method": "r²SCAN", "program": "our DFT code", "energy_above_hull_meV_per_atom": 90, "magnetic_order": "none"}, "notes_on_the_results": {"notes": ["VASP then ran HSE06 on three of the defect's structures and on the perfect cell, with the atoms held. Those are the states that were stable in r²SCAN or might become so, and the hybrid hasn't tested any other charge. The valence-band top is the perfect cell's highest level, moved by r²SCAN's step from its k-point to the true top, and the gap of 7.1 eV is HSE06's by our DFT code.", "As the Fermi level rises through the gap, the defect's charge goes from +3 to +2, then +1, then 0. (+3/+2) lies 4.71 eV above the valence-band top and 2.42 eV below the conduction-band bottom. (+2/+1) lies 5.63 eV above the valence-band top and 1.50 eV below the conduction-band bottom. (+1/0) is shallow: no supercell had that charge, and a hydrogen-like model with a calculated band mass of 0.39 free-electron masses binds it by roughly 0.025 eV. No negative state was found to be stable in the gap.", "Counting from the valence-band top, the study from r²SCAN's energies, in the same gap, has (+3/+2) at 4.75 eV; (+2/+1) at 5.88 eV; (+1/0) shallow, about 0.025 eV from the conduction-band bottom by a hydrogen-like model.", "At a charge of +3, it has 5 O at 1.73 to 1.83 Å, and one Mg atom has moved 0.7 Å away from it. At a charge of +2, with one unpaired electron and 57% of the atoms' spin on one Mg and one Al, it has 5 O at 1.82 to 1.90 Å, and one Mg atom has moved 1.0 Å away from it. At a charge of +1, it has 5 O at 1.89 to 1.98 Å and 1 Mg at 2.22 Å, and one Mg atom has moved 1.1 Å away from it.", "No run was made at a charge of 0, so a deeper state there isn't ruled out. No run was made at a negative charge, since the search stops where PBEsol shows no level of the defect's own for more electrons, so such a state isn't ruled out. No search was made for a distortion that traps its electron on the host's atoms, and one so light is taken to stay free.", "A shallow level's depth isn't the hybrid's own, since the model takes its mass and permittivity from the study in r²SCAN. HSE06 often makes so wide a gap too narrow, by a few tenths of an eV or, in the widest, by over 2 eV, so levels may lie further from one edge or both than is given, and one just inside the true gap may be missed.", "The remaining notes are on the crystal's structure and ground state.", "The crystal lies 90 meV per atom above another structure of this formula, a measured one (COD 9005807) in space group Fd-3m."]}, "run_times": {"this_property": ["Our DFT code, r²SCAN single point (28 atoms, 40 k-points): 9 s on 4 vCPUs (AMD EPYC).", "Our DFT code, HSE06 single point (28 atoms, 24 k-points): 32 s on 16 vCPUs (AMD EPYC).", "Our DFT code, r²SCAN single point with band energies (28 atoms, 108 k-points, bands at 4 k-points): 39 s on 4 vCPUs (Intel Xeon).", "Our DFT code, r²SCAN DFPT Γ-point phonons, permittivity and Born charges with their ground state (28 atoms, 40 k-points, further k-points of its own for the field's response): 45 s on 16 vCPUs (AMD EPYC).", "pydefect, finite-size charge corrections, 15 runs: 2 s each on 4 vCPUs, summing to 30 s.", "Its runs, timed or not, include those on the perfect crystal, and the semilocal search for the defect's structures."]}}